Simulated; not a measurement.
{"material": "amorphous SiO₂/largely crystalline HfO₂ with an oxide layer of 50% B and 50% Ca", "family": "dipole layers between amorphous silica and largely crystalline hafnia", "design": {"dopant": "Ca", "codopant": "B", "share": 50}, "added_cations_1e14_per_cm2": {"B": 3.63, "Ca": 3.63}, "method": "Learned potentials made this structure. NEP89 quenched the two films, and PET-MAD relaxed them, and then, with every mass set to 25 u, melted the middle of the stack at 5000 K, held it at 3200 K for 4.5 ps, cooled it to 1400 K in 9 ps and then to 100 K, and relaxed it. r²SCAN at 500 eV (PAW, Γ point, dipole correction) then relaxed it for up to 12 steps, towards 0.12 eV/Å. Atoms tagged 0 stayed where the potentials put them, and those tagged 2 moved as one body. The undoped stacks' and crystalline oxides' values were calculated beforehand in the DFT code, with the same PAW files. A threshold shift is the vacuum step of a blank, which is the same stack with a layer of HfO₂, less this stack's.", "check_against_measurements": "This method missed its check: for six elements, differences between mean shifts were 0.32 V off, where 0.25 was allowed and predicting no change gives 0.44. That supports a large change's direction, and not its size. The other quantities are unchecked. No measured shift was compared for B. No measured shift was compared for Ca.", "limits": "There is no silicon channel, gate metal or fixed charge, and the layer was put at the interface by hand. The potentials have no explicit long-range electrostatics. PET-MAD's energies favour large dipoles more than r²SCAN's do, so it probably exaggerates differences between layers. The slab's free faces can set its gap. The melt's height is fixed by an assumed volume for each oxide, which the added thickness mostly repeats.", "note": "This is one small glass. Its step scatters from glass to glass by 0.6 to 1.2 V, depending on the layer, so only the mean of many is a prediction. A state's shares are as the DFT code divides it among the atoms, and another division would give other shares.", "zero_of_the_shifts": "The blank only adds HfO₂ to HfO₂, which should shift nothing, yet its vacuum step lies 0.26 ± 0.05 V from that of the stack with no layer, for an unknown cause. So the zero of these shifts is unsure by about that much, and those from the blank were mostly more negative than the measured ones.", "threshold_shift_of_all_cells_V": {"mean": -0.657, "standard_error": 0.076, "cells": 128, "mean_from_the_stack_with_no_layer": -0.392}, "r2SCAN": {"vacuum_step_hafnia_less_silica_eV": -1.248, "slab_gap_eV": 3.28, "highest_filled_state_shares": {"O": 0.95, "Si": 0.04, "Hf": 0.0, "B": 0.0, "Ca": 0.01}, "lowest_empty_state_shares": {"O": 0.39, "Si": 0.0, "Hf": 0.61, "B": 0.0, "Ca": 0.0}, "threshold_shift_V": -0.396, "largest_force_left_eV_per_angstrom": 0.097, "dopants": {"B": {"effective_coordination_number": 2.88, "oxygen_bond_angstrom": 1.369, "share_of_its_oxygens_on_Si": 0.0, "share_of_its_oxygens_on_Hf": 0.83}, "Ca": {"effective_coordination_number": 4.43, "oxygen_bond_angstrom": 2.307, "share_of_its_oxygens_on_Si": 0.54, "share_of_its_oxygens_on_Hf": 0.31}}, "Si_O_Si_bridges": 45, "oxygens_on_one_Si": 6, "O_O_bonds": 0}, "structure_from_the_learned_potentials": {"cell_angstrom": [10.5, 10.5, 29.0], "elements": "O O O O O O Si Si Si O O O Si O Si Si Si Si O O O O O Si O O O Si O O Si O O O Si O O O Si O O Si O O O O O Si Si O Si O O O O O Si O O Si O Si O Si Si Si O O Si O O O O Hf Hf O Hf Hf O O Hf O O O Hf O O O O O O O Hf O Hf O O O O O Hf Hf O O O Hf Hf Hf O Hf O Hf O O O Hf O Hf O O O O O Hf O O O O O Hf O O Hf O Hf O O O Hf O O Hf Hf O O B O B O O O O O O Ca Ca O Ca O B Ca B", "tags": "110011000000110100011000011101011011011011000001000010111000010101010111122221121222212121222121212221222112111121121212212111122212111111112212111111111111111111", "positions_angstrom": [[9.3, 7.657, 12.44], [3.338, 5.488, 10.632], [2.245, 6.961, 6.11], [9.739, 0.756, 5.323], [1.919, 0.813, 11.166], [6.497, 9.839, 10.654], [4.377, 3.445, 6.891], [8.325, 4.834, 6.672], [2.793, 5.748, 7.038], [3.972, 4.904, 6.259], [1.731, 2.239, 8.961], [9.006, 8.667, 5.651], [5.414, 0.033, 11.768], [2.139, 8.758, 12.07], [6.05, 4.673, 8.899], [7.729, 1.654, 12.597], [5.438, 9.182, 6.727], [8.047, 7.608, 6.448], [8.058, 1.578, 7.094], [10.284, 5.231, 12.54], [4.58, 9.524, 12.691], [2.16, 9.079, 7.86], [0.265, 2.458, 6.9], [9.608, 6.411, 8.682], [4.755, 3.789, 8.451], [6.726, 3.984, 10.201], [4.104, 7.938, 10.606], [1.168, 9.937, 11.493], [3.973, 8.956, 6.052], [7.586, 5.7, 12.049], [6.451, 1.424, 6.972], [7.464, 3.264, 12.698], [0.503, 2.913, 13.629], [10.213, 9.863, 7.53], [9.139, 6.196, 11.859], [0.867, 3.317, 11.08], [1.187, 9.284, 5.453], [5.637, 6.153, 9.418], [3.639, 4.312, 11.663], [9.506, 5.06, 7.784], [9.391, 6.133, 10.232], [0.832, 4.006, 12.544], [5.422, 9.258, 8.37], [1.712, 4.614, 7.51], [3.032, 2.526, 6.777], [6.487, 8.022, 6.321], [5.645, 2.652, 6.26], [4.113, 6.582, 9.744], [9.346, 2.083, 6.234], [3.34, 6.514, 8.351], [2.411, 8.58, 6.324], [6.914, 4.845, 7.518], [7.906, 7.03, 16.709], [8.411, 7.38, 8.057], [0.482, 9.446, 10.027], [8.394, 1.179, 11.257], [1.987, 2.279, 10.537], [0.404, 7.352, 8.454], [8.251, 6.157, 5.734], [1.647, 2.975, 7.532], [6.047, 0.08, 6.168], [3.687, 8.239, 12.167], [5.942, 1.275, 8.504], [6.726, 4.356, 11.804], [10.173, 9.781, 5.909], [5.587, 10.476, 9.403], [8.738, 3.546, 5.75], [4.472, 0.478, 10.478], [0.667, 8.96, 8.474], [5.131, 4.478, 12.309], [0.036, 10.102, 12.575], [6.155, 1.069, 12.705], [6.352, 6.34, 18.923], [1.958, 4.497, 22.144], [8.955, 4.491, 22.151], [0.206, 0.355, 21.853], [0.212, 7.08, 23.246], [7.295, 7.867, 19.582], [3.679, 7.268, 18.977], [7.209, 5.606, 21.866], [7.358, 0.386, 18.936], [7.209, 0.357, 21.86], [5.461, 5.936, 23.677], [0.191, 3.077, 21.662], [3.708, 1.827, 23.246], [7.784, 3.914, 17.563], [1.956, 0.687, 23.663], [0.546, 10.337, 15.383], [5.455, 3.125, 23.63], [1.302, 6.896, 19.459], [1.966, 8.38, 23.609], [3.725, 8.329, 21.657], [0.203, 1.828, 23.245], [5.374, 4.212, 19.972], [3.716, 7.082, 23.245], [5.947, 1.708, 19.564], [8.962, 8.378, 23.623], [0.311, 9.295, 17.78], [1.962, 5.94, 23.669], [1.95, 3.127, 23.612], [5.462, 9.742, 22.141], [4.674, 5.565, 18.054], [8.958, 0.682, 23.67], [3.711, 0.357, 21.851], [5.466, 8.378, 23.62], [7.207, 3.368, 19.55], [3.707, 9.402, 19.14], [5.461, 4.491, 22.153], [1.918, 9.51, 20.04], [3.958, 2.584, 19.567], [2.03, 3.405, 19.744], [10.236, 1.571, 14.798], [5.453, 0.682, 23.668], [9.234, 2.649, 16.147], [7.454, 1.547, 17.308], [7.206, 1.828, 23.253], [2.59, 5.517, 18.071], [8.957, 9.741, 22.144], [0.715, 1.526, 18.394], [8.964, 5.935, 23.674], [3.716, 3.078, 21.664], [5.705, 9.495, 19.873], [3.713, 5.604, 21.861], [1.568, 0.186, 17.112], [3.399, 0.874, 18.815], [9.111, 7.031, 19.17], [8.901, 4.354, 20.062], [8.949, 3.125, 23.628], [7.204, 3.075, 21.668], [1.96, 9.746, 22.137], [7.332, 9.024, 17.89], [0.208, 5.603, 21.86], [0.126, 8.495, 19.488], [1.838, 7.028, 15.073], [10.465, 2.868, 19.577], [3.226, 9.412, 17.191], [1.692, 4.769, 15.755], [3.994, 3.533, 17.776], [9.097, 5.713, 17.612], [8.636, 1.81, 19.628], [0.206, 8.328, 21.66], [7.214, 7.082, 23.252], [1.868, 3.557, 17.347], [7.215, 8.326, 21.662], [0.063, 4.209, 18.062], [1.161, 6.063, 15.732], [2.444, 4.463, 12.793], [8.16, 2.659, 16.935], [3.438, 2.885, 10.962], [8.524, 1.163, 13.914], [6.486, 8.7, 15.682], [3.969, 7.162, 13.273], [8.776, 9.563, 20.014], [1.714, 2.015, 16.098], [4.404, 8.318, 15.391], [3.541, 5.444, 14.568], [4.774, 6.179, 16.273], [0.177, 8.399, 14.181], [10.42, 6.295, 16.277], [2.441, 6.602, 18.859], [8.769, 9.553, 11.218], [7.23, 8.229, 16.644]]}, "structure_after_r2SCAN": {"cell_angstrom": [10.5, 10.5, 29.0], "elements": "O O O O O O Si Si Si O O O Si O Si Si Si Si O O O O O Si O O O Si O O Si O O O Si O O O Si O O Si O O O O O Si Si O Si O O O O O Si O O Si O Si O Si Si Si O O Si O O O O Hf Hf O Hf Hf O O Hf O O O Hf O O O O O O O Hf O Hf O O O O O Hf Hf O O O Hf Hf Hf O Hf O Hf O O O Hf O Hf O O O O O Hf O O O O O Hf O O Hf O Hf O O O Hf O O Hf Hf O O B O B O O O O O O Ca Ca O Ca O B Ca B", "tags": "110011000000110100011000011101011011011011000001000010111000010101010111122221121222212121222121212221222112111121121212212111122212111111112212111111111111111111", "positions_angstrom": [[9.08, 7.707, 12.469], [3.242, 5.418, 10.611], [2.245, 6.961, 6.11], [9.739, 0.756, 5.323], [1.782, 0.849, 11.202], [6.433, 9.84, 10.658], [4.377, 3.445, 6.891], [8.325, 4.834, 6.672], [2.793, 5.748, 7.038], [3.972, 4.904, 6.259], [1.731, 2.239, 8.961], [9.006, 8.667, 5.651], [5.321, 0.01, 11.755], [2.097, 8.81, 11.965], [6.05, 4.673, 8.899], [7.615, 1.64, 12.607], [5.438, 9.182, 6.727], [8.047, 7.608, 6.448], [8.058, 1.578, 7.094], [10.232, 5.321, 12.51], [4.531, 9.48, 12.681], [2.16, 9.079, 7.86], [0.265, 2.458, 6.9], [9.608, 6.411, 8.682], [4.755, 3.789, 8.451], [6.732, 3.96, 10.183], [4.094, 7.823, 10.708], [1.071, 9.945, 11.489], [3.973, 8.956, 6.052], [7.519, 5.688, 12.03], [6.451, 1.424, 6.972], [7.382, 3.254, 12.7], [0.268, 2.986, 13.605], [10.213, 9.863, 7.53], [9.042, 6.249, 11.859], [0.785, 3.357, 11.05], [1.187, 9.284, 5.453], [5.603, 6.124, 9.451], [3.56, 4.301, 11.708], [9.506, 5.06, 7.784], [9.344, 6.203, 10.236], [0.705, 4.037, 12.513], [5.422, 9.258, 8.37], [1.712, 4.614, 7.51], [3.032, 2.526, 6.777], [6.487, 8.022, 6.321], [5.645, 2.652, 6.26], [4.068, 6.52, 9.777], [9.346, 2.083, 6.234], [3.34, 6.514, 8.351], [2.411, 8.58, 6.324], [6.914, 4.845, 7.518], [7.186, 7.367, 16.801], [8.411, 7.38, 8.057], [0.426, 9.467, 10.001], [8.318, 1.16, 11.292], [1.91, 2.293, 10.55], [0.404, 7.352, 8.454], [8.251, 6.157, 5.734], [1.647, 2.975, 7.532], [6.047, 0.08, 6.168], [3.581, 8.226, 12.217], [5.942, 1.275, 8.504], [6.668, 4.342, 11.782], [10.173, 9.781, 5.909], [5.548, 10.483, 9.397], [8.738, 3.546, 5.75], [4.394, 0.454, 10.446], [0.667, 8.96, 8.474], [5.078, 4.487, 12.25], [-0.09, 10.041, 12.54], [6.033, 1.085, 12.673], [5.703, 6.59, 19.08], [1.24, 4.755, 22.352], [8.237, 4.749, 22.358], [-0.512, 0.614, 22.061], [-0.507, 7.338, 23.454], [6.563, 8.179, 19.769], [2.976, 7.526, 19.157], [6.491, 5.864, 22.074], [6.76, 0.717, 19.012], [6.491, 0.615, 22.068], [4.742, 6.195, 23.885], [-0.528, 3.335, 21.87], [2.989, 2.086, 23.454], [7.187, 4.144, 17.728], [1.238, 0.946, 23.871], [0.074, 10.648, 15.575], [4.737, 3.383, 23.838], [0.554, 7.289, 19.42], [1.248, 8.638, 23.817], [3.007, 8.588, 21.865], [-0.516, 2.087, 23.453], [4.664, 4.477, 20.17], [2.998, 7.341, 23.453], [5.307, 2.02, 19.546], [8.244, 8.636, 23.831], [-0.488, 9.928, 18.094], [1.244, 6.199, 23.877], [1.232, 3.385, 23.82], [4.743, 10.0, 22.349], [3.975, 5.831, 18.262], [8.24, 0.94, 23.878], [2.993, 0.615, 22.059], [4.748, 8.637, 23.828], [6.526, 3.692, 19.73], [3.0, 9.655, 19.389], [4.743, 4.75, 22.361], [1.204, 9.794, 20.267], [3.232, 2.881, 19.775], [1.341, 3.842, 20.042], [9.877, 1.932, 14.981], [4.735, 0.94, 23.876], [8.685, 3.053, 16.181], [7.047, 1.76, 17.356], [6.487, 2.087, 23.46], [1.877, 5.843, 18.133], [8.239, 10.0, 22.351], [0.143, 2.125, 18.477], [8.246, 6.193, 23.882], [2.997, 3.336, 21.872], [4.968, 9.741, 20.095], [2.995, 5.862, 22.069], [0.969, 0.56, 17.355], [2.677, 1.15, 19.052], [8.392, 7.393, 19.264], [8.192, 4.68, 20.281], [8.231, 3.384, 23.836], [6.485, 3.333, 21.875], [1.241, 10.004, 22.345], [6.592, 9.315, 18.066], [-0.51, 5.861, 22.068], [-0.605, 8.866, 19.672], [1.245, 7.311, 15.22], [9.78, 3.305, 19.778], [2.492, 9.655, 17.451], [0.921, 5.048, 15.848], [3.237, 3.819, 18.003], [8.398, 6.084, 17.701], [7.998, 2.151, 19.772], [-0.513, 8.586, 21.868], [6.496, 7.34, 23.46], [1.13, 3.912, 17.514], [6.497, 8.585, 21.87], [-0.629, 4.661, 18.276], [0.481, 6.373, 15.844], [2.332, 4.452, 12.825], [7.644, 2.953, 17.031], [3.354, 2.856, 11.043], [8.359, 1.179, 13.97], [5.615, 8.995, 15.919], [3.609, 7.221, 13.427], [8.036, 9.86, 20.219], [1.176, 2.348, 16.243], [3.576, 8.483, 15.6], [2.872, 5.621, 14.725], [4.085, 6.36, 16.468], [-0.445, 8.722, 14.348], [9.746, 6.689, 16.377], [1.718, 6.925, 18.923], [8.702, 9.551, 11.108], [6.45, 8.534, 16.807]]}, "run_times": ["melt and quench of 2 cells with the learned potential PET-MAD, 64 runs (162 atoms): 2,116 to 6,489 s each on 4 vCPUs (AMD EPYC, Intel Xeon).", "r²SCAN relaxation, 128 runs (162 atoms): 113 to 1,052 s each on 16 vCPUs (AMD EPYC, Intel Xeon).", "HSE06 single point, 4 runs (162 atoms): 430 to 796 s each on 16 vCPUs (AMD EPYC, Intel Xeon)."]}